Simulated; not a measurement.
{"formula": "MgRhIn4", "space_group": "I4/mcm", "property": "relaxed structure and formation energy", "method": {"name": "r²SCAN", "program": "dft", "known_error": "On alloys and other crystals with few anions or none in our tests, it missed measured formation enthalpies by 0.05 eV per atom and volumes by 1.5% on average. Its competing phases and elements may have used any of our builds. Put on one zero, their energies agreed within 0.13 meV per atom in nine of ten, but about one magnetic run in fifty ended in another state."}, "notes": ["A learned potential took the relaxation's first steps, and DFT finished it. No distortion of lower symmetry was looked for, except any that an order of spins or orbitals brings, so the crystal may be unstable against one.", "The hull is built from a list of measured and predicted phases of these elements, in the same method. Most of those were relaxed by a learned potential and then loosely by DFT, which in a few left the potential's cell as it was.", "In our tests the cohesive energies of 22 transition metals missed by 0.4 eV per atom on average, and a compound carries its elements' errors in proportion.", "The states at the Fermi level are averaged over about 0.1 eV.", "The formation energy is relative to hcp Mg, fcc Rh and tetragonal In."], "values": {"formation_energy_eV_per_atom": -0.301, "energy_above_hull_meV_per_atom": 10, "cohesive_energy_eV_per_atom": 3.09, "band_gap_eV": 0.0, "states_at_fermi_level_per_eV_per_atom": 0.43, "unenhanced_sommerfeld_coefficient_mJ_per_K2_per_mol_of_atoms": 1.01, "density_g_per_cm3": 7.5, "volume_Å3_per_atom": 21.64, "magnetic_order": "none", "dimensions_of_bonding": 3, "is_polar": false, "nearest_neighbours_Å": {"Mg–Rh": 2.72, "Rh–In": 2.85}, "neighbours": {"Mg": "2 Rh at 2.72 Å (180° apart) and 8 In at 3.03 Å", "Rh": "2 Mg at 2.72 Å and 8 In at 2.85 Å", "In": "2 Rh at 2.85 Å, 5 In at 2.96 to 3.20 Å and 2 Mg at 3.03 Å"}, "lowest_mixture_of_other_formulas": [{"formula": "Mg3Rh2In7", "space_group": "C2/c", "share_of_atoms": 0.462, "formation_energy_eV_per_atom": -0.333, "structure_is_by_analogy": true}, {"formula": "RhIn3", "space_group": "P4_2/mnm", "share_of_atoms": 0.359, "formation_energy_eV_per_atom": -0.392, "structure_is_from": "the Materials Project"}, {"formula": "Mg2In5", "space_group": "P4/mbm", "share_of_atoms": 0.179, "formation_energy_eV_per_atom": -0.096, "structure_is_by_analogy": true}], "energy_above_that_mixture_meV_per_atom": 10}, "structure": {"cell": {"a": 6.907, "c": 10.89}, "sites": [["Mg", "4c", 0, 0, 0], ["Rh", "4a", 0, 0, 0.25], ["In", "16l", 0.1579, 0.6579, 0.1423]], "relaxed_in": "r²SCAN", "before_relaxation": {"source": "a calculated one, made by putting other elements into a structure from the Materials Project or the Crystallography Open Database and relaxing it with the learned potential PET-OMat", "space_group": "I4/mcm", "cell": {"a": 6.985, "c": 10.947}, "sites": [["Mg", "4c", 0, 0, 0], ["Rh", "4a", 0, 0, 0.25], ["In", "16l", 0.158, 0.658, 0.1416]]}}, "notes_on_the_results": {"notes": ["Learned potentials relaxed some other structures of this formula and put them higher, and DFT didn't calculate them, so one may still be lower. The nearest is in space group Pmma, and is estimated to lie about 25 meV per atom higher.", "The relaxed crystal is itself among the listed phases, one from Alexandria.", "No lower state came from starting with parallel or opposed spins."]}, "run_times": {"relaxation_and_ground_state": ["The learned potential PET-MAD, first guess at the structure, which DFT may not use (12 atoms): 14 s on 4 vCPUs (Intel Xeon).", "r²SCAN single point, 7 runs (12 atoms): from 10 s (128 k-points, light settings) to 23 s (5×5×5 k-mesh, spin-polarised, light settings) on 4 vCPUs (AMD EPYC), summing to 1.9 min.", "r²SCAN single point, 4 runs (24 atoms, 64 k-points, spin-polarised, light settings): 10 to 19 s each on 16 vCPUs (AMD EPYC), summing to 56 s.", "r²SCAN relaxation, 2 runs (12 atoms): 10 s (144 k-points, 5 steps) and 12 s (7×7×7 k-mesh, 4 steps) on 16 vCPUs (AMD EPYC).", "r²SCAN single point with band energies (12 atoms, 200 k-points, bands at 90 k-points): 12 s on 16 vCPUs (AMD EPYC).", "Together these used 32 vCPU-minutes."]}}